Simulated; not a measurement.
{"formula": "WO(P2O7)", "space_group": "Pnma", "property": "orbital make-up of the electronic states", "method": {"name": "r²SCAN, with Löwdin's projections of the states", "program": "our DFT code", "known_error": "In our tests on 61 crystals, our DFT code and VASP agreed within 0.05 eV on a centre and 1 point on a share nine times in ten, but another choice of orbitals often changes a share by 10 to 60% of itself, and typically moves a centre by 0.1 eV, or by 0.3 for an early metal's d and 0.7 for a metal's p."}, "notes": ["Our DFT code projects the states on free atoms' orbitals, made orthogonal by Löwdin's method, and our own script averages over energy, so counts and shares are approximate.", "A shell's centre is the mean energy of the middle 80% of its filled states, over all its element's atoms, and its marks are the means around their 10% and 90% points. Its count includes its share of the bonds, so a formally empty shell has one too.", "What a shell has below the lowest energy that is counted, as in the 2s bands of N, O and F, is left out, so its count can be short.", "Energies are from the valence-band top, and states are counted down to −12 eV. A shell may have gaps between its marks, so its centre is a mean and needn't be a level. Weight in a distant band can pull a mark far out, and the centre too.", "The shares of the highest filled and the lowest empty state are means over any states that are degenerate with them. Those within 0.3 eV can differ, since a flatter band nearby can outweigh that state.", "The rest of the states lies in shells that aren't named, such as most elements' outer s, or in no orbital, as between the atoms. Most metals' empty p shells aren't projected on, so their neighbours' counts and shares take in part of that weight.", "These states are calculated without spin–orbit coupling, which would split W 5d.", "The remaining notes are on the crystal's structure and ground state.", "The gap in r²SCAN is typically 20 to 30% too narrow, by our tests."], "caution": "The crystal's structure or ground state is in some doubt; see the notes after the results.", "values": {"filled_shells": {"W 5d": {"electrons_per_atom": 3.1, "centre_eV": -4.95, "lower_mark_eV": -8.4, "upper_mark_eV": -2.4}, "P 3p": {"electrons_per_atom": 1.1, "centre_eV": -5.76, "lower_mark_eV": -9.2, "upper_mark_eV": -1.6}, "O 2p": {"electrons_per_atom": 4.9, "centre_eV": -3.3, "lower_mark_eV": -7.6, "upper_mark_eV": -0.8}}, "shares_within_0.3_eV_of_the_valence_band_top_percent": {"O 2p": 93, "P 3p": 4, "W 5d": 1, "the rest": 3}, "shares_within_0.3_eV_of_the_conduction_band_bottom_percent": {"W 5d": 69, "O 2p": 21, "P 3p": 5, "the rest": 5}, "shares_of_the_highest_filled_state_percent": {"O 2p": 95, "P 3p": 3, "the rest": 2}, "shares_of_the_lowest_empty_state_percent": {"W 5d": 71, "O 2p": 18, "P 3p": 6, "the rest": 5}}, "structure": {"cell": {"a": 10.396, "b": 5.197, "c": 11.496}, "sites": [["W", "4c", 0.1812, 0.25, 0.1384], ["P", "4c", 0.0341, 0.25, 0.8526], ["P", "4c", 0.1244, 0.25, 0.6147], ["O", "4c", 0.1012, 0.25, 0.9669], ["O", "4c", 0.1403, 0.25, 0.755], ["O", "4c", 0.2384, 0.25, 0.2755], ["O", "4c", 0.4918, 0.25, 0.9239], ["O", "8d", 0.0482, 0.5103, 0.1677], ["O", "8d", 0.2102, 0.0154, 0.5797]], "relaxed_in": "r²SCAN", "starting_structure": "a calculated one from the Alexandria database"}, "ground_state": {"method": "r²SCAN", "program": "our DFT code", "energy_above_hull_meV_per_atom": 23, "magnetic_order": "none"}, "notes_on_the_results": {"notes": ["The remaining notes are on the crystal's structure and ground state.", "The crystal's relaxation began in space group P2_12_12_1 with 44 atoms in the primitive cell, and ended within 0.03 Å of the higher symmetry of space group Pnma.", "Started from a learned potential's guess instead, DFT relaxes the crystal into another form, with space group Pnma and 12.57 Å³ per atom, which is 8 meV per atom lower.", "The crystal lies 23 meV per atom above another structure of this formula, one from the Materials Project in space group C2/m."]}, "run_times": {"this_property": ["Our DFT code, r²SCAN single point with density of states (44 atoms, 45 k-points, 330-point k-mesh for the density of states): 4.4 min on 16 vCPUs (Intel Xeon)."]}}